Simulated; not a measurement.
{"formula": "LiY2Ir", "space_group": "Fm-3m", "property": "Bader charges", "method": {"name": "r²SCAN, with Bader's analysis of the density", "program": "our DFT code", "known_error": "In our tests on over 100 crystals, our DFT code's and VASP's mean charges of an element differed by 0.01 e in the median, and by about 0.3 e at most, in perchlorates, where our DFT code's match a calculation with all the electrons."}, "notes": ["A Bader charge is not an oxidation state: in a salt it's usually smaller, and in an alloy it also counts how the atoms share the space.", "Our own script averages the atoms' charges, and gives any maximum of the density on a bond between two like atoms of a non-metal or metalloid to those atoms.", "Electrons between the atoms, as in an electride, count as an atom's unless the density has a maximum there.", "The values leave out spin–orbit coupling."], "values": {"mean_charges_e": {"Li": 0.81, "Y": 1.4, "Ir": -3.6}, "mean_basin_volumes_Å3": {"Li": 3.7, "Y": 17.8, "Ir": 44.6}}, "structure": {"cell": {"a": 6.95}, "sites": [["Li", "4a", 0, 0, 0], ["Y", "8c", 0.25, 0.25, 0.25], ["Ir", "4b", 0.5, 0.5, 0.5]], "relaxed_in": "r²SCAN", "starting_structure": "a calculated one from the Open Quantum Materials Database"}, "ground_state": {"method": "r²SCAN", "program": "our DFT code", "energy_above_hull_meV_per_atom": 0, "magnetic_order": "none"}, "run_times": {"this_property": ["Our DFT code, r²SCAN single point with Bader charges (4 atoms, 14×14×14 k-mesh): 18 s on 4 vCPUs (Intel Xeon)."]}}